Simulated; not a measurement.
{"formula": "CrZn4", "space_group": "I4/m", "property": "electric field gradients and quadrupole couplings", "method": {"name": "r²SCAN", "program": "dft", "known_error": "In our tests on 74 crystals, none a known magnet or with a U, 83 quadrupole couplings lay typically 10% from the measured ones, but small ones can be far off, and in four salts with nearly degenerate d orbitals Fe's Mössbauer splittings were mostly 1.6 to 3 times too large."}, "notes": ["The gradients are for atoms at rest. Vzz is the tensor's principal value of largest size. A coupling is the size of eQVzz/h, for the isotope's tabulated quadrupole moment Q (Stone, IAEA, INDC(NDS)-0833, 2021).", "The gradients are those of the magnetic state, whose order, uneven filling of the orbitals or slight distortion can give a site a gradient or an asymmetry that the structure's symmetry forbids. Where it makes a site's atoms differ, the largest is given. An NQR line leaves out the hyperfine field of that order, which would split it.", "The remaining notes are on the crystal's structure and ground state.", "r²SCAN puts the magnetic metals Cr, Fe and Co too low in energy beside many of their compounds, so one that has been made can seem unstable, most of all where that element is among its competing phases.", "r²SCAN can give a metal moments that are too large, or that the real one lacks, and can choose the wrong order."], "caution": "Some of these results are doubtful; see the notes after them.", "values": {"sites": {"Cr": {"Vzz_1e21_V_per_m2": -0.7, "asymmetry": 0.0, "isotope": "53Cr", "quadrupole_coupling_size_MHz": 2.55, "highest_NQR_line_MHz": 1.27}, "Zn": {"Vzz_1e21_V_per_m2": 1.96, "asymmetry": 0.67, "Vzz_axis": "at right angles to c", "isotope": "67Zn", "quadrupole_coupling_size_MHz": 5.77, "highest_NQR_line_MHz": 1.61}}}, "structure": {"cell": {"a": 6.009, "c": 3.977}, "sites": [["Cr", "2a", 0, 0, 0], ["Zn", "8h", 0.2016, 0.412, 0]], "relaxed_in": "r²SCAN", "starting_structure": "a calculated one from the Alexandria database"}, "ground_state": {"method": "r²SCAN", "program": "dft", "energy_above_hull_meV_per_atom": 96, "magnetic_order": "ferromagnetic"}, "notes_on_the_results": {"notes": ["At Cr, a coarser mesh of k-points may change the gradient by up to a quarter, or by 0.04 × 10²¹ V/m² where it is small."]}, "run_times": {"this_property": ["r²SCAN single point with electric field gradients, 2 runs (5 atoms, spin-polarised): 14 s (2,592 k-points) and 26 s (5,625 k-points) on 16 vCPUs (AMD EPYC)."]}}